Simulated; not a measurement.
{"formula": "Eu2W3O12", "space_group": "C2/c", "property": "relaxed structure and ground state", "method": {"name": "r²SCAN", "program": "dft", "spin_orbit_shift_from": {"band gap": "r²SCAN+SOC", "formation energy": "r²SCAN+SOC"}, "in_general": "The crystal is relaxed with density functional theory in a plane-wave PAW code, using r²SCAN, a meta-GGA functional, with spin. DFT starts from a learned potential's guess (PET-MAD or PET-OMat) where that lies near the starting structure, and from the starting structure too where the guess goes far. A few collinear magnetic orders are tried wherever a moment survives, and the relaxation keeps the starting symmetry unless such an order lowers it. All this is at 0 K, for perfectly ordered crystals, without zero-point energy, spin–orbit coupling, a Hubbard U or long-range dispersion forces.", "caveats": ["r²SCAN puts Eu's filled 4f levels too high, which narrows the gap of a compound of divalent Eu or closes it, and its volume can be 5% too small. It also binds trivalent Eu too weakly, by about 0.6 eV for each Eu atom beyond its usual error, in our test against measurement."]}, "notes": ["r²SCAN puts Eu's filled 4f levels too high, which narrows the gap of a compound of divalent Eu or closes it, and its volume can be 5% too small. It also binds trivalent Eu too weakly, by about 0.6 eV for each Eu atom beyond its usual error, in our test against measurement."], "caution": "Some of these results are doubtful; see the notes after them.", "structure": {"cell": {"a": 7.678, "b": 11.409, "c": 11.497, "beta": 109.32}, "sites": [["Eu", "8f", 0.1642, 0.1234, 0.0926], ["W", "4e", 0, 0.8678, 0.25], ["W", "8f", 0.1458, 0.3925, 0.5543], ["O", "8f", 0.0554, 0.2833, 0.444], ["O", "8f", 0.0568, 0.4643, 0.9203], ["O", "8f", 0.1257, 0.2107, 0.8896], ["O", "8f", 0.1375, 0.0453, 0.4559], ["O", "8f", 0.1673, 0.0425, 0.7207], ["O", "8f", 0.2261, 0.3182, 0.6986]], "relaxed_in": "r²SCAN", "starting_structure": "a measured one from the Crystallography Open Database", "before_relaxation": {"space_group": "C2/c", "cell": {"a": 7.676, "b": 11.463, "c": 11.396, "beta": 109.63}, "sites": [["Eu", "8f", 0.1662, 0.1232, 0.0934], ["W", "4e", 0, 0.8682, 0.25], ["W", "8f", 0.1452, 0.3935, 0.5507], ["O", "8f", 0.052, 0.286, 0.442], ["O", "8f", 0.053, 0.459, 0.923], ["O", "8f", 0.132, 0.208, 0.888], ["O", "8f", 0.141, 0.05, 0.462], ["O", "8f", 0.161, 0.045, 0.721], ["O", "8f", 0.222, 0.32, 0.695]]}}, "values": {"volume_Å3_per_atom": 13.98, "density_g_per_cm3": 7.32, "formation_energy_eV_per_atom": -2.65, "cohesive_energy_eV_per_atom": 6.32, "band_gap_eV": 0.63, "least_direct_gap_eV": 0.64, "formation_energy_with_spin_orbit_eV_per_atom": -2.649, "band_gap_with_spin_orbit_eV": 0.64, "magnetic_order": "ferromagnetic", "net_spin_moment_μB_per_formula_unit": 12.0, "largest_atomic_spin_moment_μB": 5.95}, "measured": ["Measured at an unlisted temperature: a = 7.676 Å, b = 11.463 Å, c = 11.396 Å and β = 109.63° (Templeton and Zalkin, Acta Crystallographica 16, 762, 1963; COD 2310499). The relaxed volume is 0.6% larger. In the measured cell, the relaxed fractional coordinates put every atom within 0.09 Å of its measured place."], "notes_on_the_results": {"notes": ["Relaxed Eu₂W₃O₁₂: space group C2/c, 34 atoms in the primitive cell, 13.98 Å³ per atom, 7.32 g/cm³", "Neighbours: Eu has 8 O at 2.36 to 2.46 Å [distorted EuO₈ triangular dodecahedron]. W1 has 4 O (2 at 1.76 and 2 at 1.81 Å) [WO₄ tetrahedron, angles 104 to 121°]. W2 has 5 O (4 at 1.75 to 1.86 and 1 at 2.19 Å). O1, O5 and O6 have 1 W at 1.75 to 1.78 Å and 1 Eu at 2.36 to 2.42 Å. O2 has 2 W at 1.86 and 2.19 Å and 1 Eu at 2.41 Å. O3 and O4 have 1 W at 1.81 to 1.85 Å and 2 Eu at 2.37 to 2.46 Å. The shortest W–W distance is 3.28 Å, Eu–W 3.68 Å and Eu–Eu 3.91 Å.", "Formation energy: −2.650 eV per atom, from distorted bcc Eu (space group Cmme, antiferromagnetic in r²SCAN), bcc W (space group Im-3m) and O₂ molecules.", "A moment of about 6 μB marks Eu as trivalent, or nearly so. The real trivalent ion has no moment in its ground state, since its orbital moment, which is left out here, cancels its spin. r²SCAN also puts its one empty majority-spin 4f level at or just above the Fermi level, which closes any real gap or makes it far too narrow.", "Magnetism: undecided, since the lowest states are too close to rank with confidence. One has a net moment of 6.0 μB per formula unit, and the results here are for another, which is ferromagnetic, with a net moment of 12.00 μB per formula unit (μ₀M = 0.589 T). The moments within atomic spheres, whose radii are about 0.4 of each atom's shortest bond and so grow with it, are Eu 5.95, O4 −0.03 μB.", "This is the lowest state found from ten collinear starts. On the structure relaxed from parallel spins, rougher runs with fewer k-points give the states these energies in meV per Eu, by the share of Eu–Eu pairs that are opposed: parallel, 0; all at 3.91 Å, none at 4.06 Å and none at 5.05 Å, +0.3; all at 3.91 Å, all at 4.06 Å and none at 5.05 Å, +0.4; none at 3.91 Å, all at 4.06 Å and none at 5.05 Å, +0.4. In the rougher runs, an opposed order at +0.5 meV per Eu has a gap in r²SCAN that is 0.11 eV wider than parallel spins'. The list leaves out further states, from +0.5 up.", "Band gap (r²SCAN): 0.63 eV, indirect, from a point near k = (0.67, 0, −0.11) to a point near k = (0.43, 0, −0.47). Both edges belong to the majority spin. The least direct gap within one spin is 0.64 eV, at a point near k = (0.5, 0, −0.31). Here k is in the reciprocal axes of the conventional cell.", "Band gap in r²SCAN, with spin–orbit coupling: 0.64 eV, against 0.63 eV without it.", "Spin moments in μB with the coupling (and without it, on the same k-mesh), started from the ground state's own along c: Eu 5.92 (5.95), net 11.95 (12.00) per formula unit. Orbital moments aren't counted.", "In r²SCAN the coupling raises the formation energy by 0.001 eV per atom, to −2.649."], "on_the_method": {"caveats": ["A moment of about 6 μB marks Eu as trivalent, or nearly so. The real trivalent ion has no moment in its ground state, since its orbital moment, which is left out here, cancels its spin. r²SCAN also puts its one empty majority-spin 4f level at or just above the Fermi level, which closes any real gap or makes it far too narrow."]}}, "run_times": {"this_calculation": ["The learned potential PET-OMat, first guess at the structure, which DFT may not use (34 atoms): 14 s on 4 vCPUs (Intel Xeon).", "r²SCAN single point, 18 runs (spin-polarised): from 39 s (34 atoms, 30 k-points, light settings) to 4.5 min (34 atoms, 96 k-points) on 16 vCPUs, summing to 33 min.", "r²SCAN relaxation (34 atoms, 45 k-points, spin-polarised, 10 steps): 7.8 min on 16 vCPUs (AMD EPYC).", "r²SCAN single point with band energies, 3 runs (34 atoms, 96 k-points, spin-polarised): from 1.9 min (bands at 10 k-points) to 2.5 min (bands at 118 k-points) on 16 vCPUs (AMD EPYC), summing to 6.5 min.", "r²SCAN+SOC single point with band energies (34 atoms, 30 k-points, bands at 20 k-points): 23 min on 16 vCPUs (Intel Xeon).", "Together these used 19 vCPU-hours."]}}